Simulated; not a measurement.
{"material": "amorphous Ga₀.₉Be₀.₁O₁.₀₅N₀.₂₆ on GaN", "family": "amorphous insulators on GaN and silicon carbide", "design": {"channel": "GaN", "host": "Ga", "guest": "Be", "share": 0.1, "nitrogen": 0.2}, "what": "one periodic stack of amorphous Ga₀.₉Be₀.₁O₁.₀₅N₀.₂₆ and GaN(0001), with two interfaces", "formula": "Be6Ga173H18N137O69", "method": "Quenched from the melt with the learned potential PET-MAD, and partly relaxed in r²SCAN with the channel's inner planes held. The barriers use this stack's line-up, HSE06 edges for the channel, and dielectric-dependent PBE0 edges for the vibrating glass. The channel is two mirrored halves, whose backs are capped with hydrogen and face each other across a gap.", "check_against_measurements": {"summary": "Barriers for holes were compared with 18 photoemission values from three groups, mostly of simple oxides on GaN. A change of insulator within one group's values was 0.63 eV off, against 1.03 eV for predicting no change, but among the metal oxides alone it was hardly better than predicting no change. Barriers for electrons failed the same check (1.6 eV off, no better than no change), and oxynitrides, the interface's own dipole and the other properties are unchecked.", "properties": {"barrier for holes": {"bar": "missed, with an error in a change of 0.63 eV, where 0.5 was allowed and predicting no change gives 1.03", "least_change_taken_as_resolved": "0.65 eV"}}, "failed": {"barrier for electrons": "an error in a change of 1.63 eV, against a bar of 0.50 and 1.60 for predicting no change"}}, "known_limit": "Against 12 measured cases on GaN and SiC, ten of this method's conduction edges were within about 0.8 eV, as often high as low. MgO's was about 3 eV too low, and that of an oxide of Al and Ti 1.5 eV too high. So a change in the barrier for electrons between insulators was no better than predicting none.", "caveats": ["By our own rule, a cell is partly crystallised if its cations' strongest Bragg peak is over half a perfect crystal's. Glassy ones have 0.15 to 0.4 of it, and some lie between.", "The hybrid's gaps of these glasses can miss those of real films by about 2 eV either way. Silica's is 9.9 eV against a measured 8.9 (Afanas'ev and Stesmans, 2000), and MgO's barriers on GaN are 2.3 eV for holes and 0.1 for electrons, against a measured 1.2 and 2.8 (Supardan and colleagues, 2019)."], "against_photoemission": "This very pair wasn't compared. In the check's Ga₂O₃ on GaN, the insulator's conduction edge over the channel's valence edge is 0.38 eV below one group's measured value, and the barrier for holes is within 0.1 eV of one group's measured value. Nitrogen moves the valence edge, and this design may miss by another amount.", "quench_ps": 14.4, "partly_crystallised": false, "strongest_bragg_peak_of_the_cations": 0.315, "barriers_ev": {"electrons": 0.43, "holes": 0.455}, "r2scan_gap_at_one_k_point_ev": 1.52, "largest_force_left_ev_angstrom": 0.121, "structure_from_learned_potential": {"lattice_angstrom": [[9.567, 5.524, 0.0], [-9.567, 5.524, 0.0], [0.0, 0.0, 47.486]], "sites_fractional": [["Ga", 0.997, 0.5008, 0.5917], ["Ga", 0.1665, 0.8322, 0.5902], ["Ga", 0.9994, 0.0004, 0.5892], ["Ga", 0.164, 0.3327, 0.5874], ["Ga", 0.3357, 0.6613, 0.591], ["Ga", 0.3297, 0.1641, 0.5902], ["Ga", 0.5011, 0.4991, 0.5886], ["Ga", 0.673, 0.8342, 0.5919], ["Ga", 0.5038, 0.998, 0.591], ["Ga", 0.662, 0.33, 0.5926], ["Ga", 0.8321, 0.6678, 0.59], ["Ga", 0.8324, 0.1665, 0.5928], ["N", 0.1681, 0.6641, 0.5785], ["N", 0.3356, 0.9982, 0.5776], ["N", 0.1659, 0.1654, 0.5764], ["N", 0.3336, 0.4974, 0.5758], ["N", 0.5016, 0.8305, 0.5784], ["N", 0.498, 0.3291, 0.5773], ["N", 0.6679, 0.6683, 0.5762], ["N", 0.8338, 0.0027, 0.5772], ["N", 0.6675, 0.1674, 0.5779], ["N", 0.8286, 0.4978, 0.578], ["N", 0.9995, 0.8333, 0.5768], ["N", 0.995, 0.334, 0.5772], ["Ga", 0.1667, 0.6658, 0.5367], ["Ga", 0.3341, 0.9997, 0.5364], ["Ga", 0.1669, 0.1663, 0.5355], ["Ga", 0.3338, 0.5002, 0.5353], ["Ga", 0.5005, 0.833, 0.5367], ["Ga", 0.5004, 0.3326, 0.5362], ["Ga", 0.6672, 0.6676, 0.5358], ["Ga", 0.8329, 0.0007, 0.5363], ["Ga", 0.6673, 0.1672, 0.5367], ["Ga", 0.8323, 0.4993, 0.5366], ["Ga", 0.9996, 0.8331, 0.5359], ["Ga", 0.9979, 0.3331, 0.5362], ["N", 0.0, 0.5, 0.5227], ["N", 0.1667, 0.8333, 0.5227], ["N", 0.0, 0.0, 0.5227], ["N", 0.1667, 0.3333, 0.5227], ["N", 0.3333, 0.6667, 0.5227], ["N", 0.3333, 0.1667, 0.5227], ["N", 0.5, 0.5, 0.5227], ["N", 0.6667, 0.8333, 0.5227], ["N", 0.5, 0.0, 0.5227], ["N", 0.6667, 0.3333, 0.5227], ["N", 0.8333, 0.6667, 0.5227], ["N", 0.8333, 0.1667, 0.5227], ["Ga", 0.0, 0.5, 0.4815], ["Ga", 0.1667, 0.8333, 0.4815], ["Ga", 0.0, 0.0, 0.4815], ["Ga", 0.1667, 0.3333, 0.4815], ["Ga", 0.3333, 0.6667, 0.4815], ["Ga", 0.3333, 0.1667, 0.4815], ["Ga", 0.5, 0.5, 0.4815], ["Ga", 0.6667, 0.8333, 0.4815], ["Ga", 0.5, 0.0, 0.4815], ["Ga", 0.6667, 0.3333, 0.4815], ["Ga", 0.8333, 0.6667, 0.4815], ["Ga", 0.8333, 0.1667, 0.4815], ["N", 0.1667, 0.6667, 0.468], ["N", 0.3333, 1.0, 0.468], ["N", 0.1667, 0.1667, 0.468], ["N", 0.3333, 0.5, 0.468], ["N", 0.5, 0.8333, 0.468], ["N", 0.5, 0.3333, 0.468], ["N", 0.6667, 0.6667, 0.468], ["N", 0.8333, 1.0, 0.468], ["N", 0.6667, 0.1667, 0.468], ["N", 0.8333, 0.5, 0.468], ["N", 0.0, 0.8333, 0.468], ["N", 1.0, 0.3333, 0.468], ["Ga", 0.1667, 0.6667, 0.4268], ["Ga", 0.3333, 1.0, 0.4268], ["Ga", 0.1667, 0.1667, 0.4268], ["Ga", 0.3333, 0.5, 0.4268], ["Ga", 0.5, 0.8333, 0.4268], ["Ga", 0.5, 0.3333, 0.4268], ["Ga", 0.6667, 0.6667, 0.4268], ["Ga", 0.8333, 1.0, 0.4268], ["Ga", 0.6667, 0.1667, 0.4268], ["Ga", 0.8333, 0.5, 0.4268], ["Ga", 0.0, 0.8333, 0.4268], ["Ga", 1.0, 0.3333, 0.4268], ["N", 0.0, 0.5, 0.4133], ["N", 0.1667, 0.8333, 0.4133], ["N", 0.0, 0.0, 0.4133], ["N", 0.1667, 0.3333, 0.4133], ["N", 0.3333, 0.6667, 0.4133], ["N", 0.3333, 0.1667, 0.4133], ["N", 0.5, 0.5, 0.4133], ["N", 0.6667, 0.8333, 0.4133], ["N", 0.5, 0.0, 0.4133], ["N", 0.6667, 0.3333, 0.4133], ["N", 0.8333, 0.6667, 0.4133], ["N", 0.8333, 0.1667, 0.4133], ["Ga", 0.0, 0.5, 0.3721], ["Ga", 0.1667, 0.8333, 0.3721], ["Ga", 0.0, 0.0, 0.3721], ["Ga", 0.1667, 0.3333, 0.3721], ["Ga", 0.3333, 0.6667, 0.3721], ["Ga", 0.3333, 0.1667, 0.3721], ["Ga", 0.5, 0.5, 0.3721], ["Ga", 0.6667, 0.8333, 0.3721], ["Ga", 0.5, 0.0, 0.3721], ["Ga", 0.6667, 0.3333, 0.3721], ["Ga", 0.8333, 0.6667, 0.3721], ["Ga", 0.8333, 0.1667, 0.3721], ["N", 0.1667, 0.6667, 0.3586], ["N", 0.3333, 1.0, 0.3586], ["N", 0.1667, 0.1667, 0.3586], ["N", 0.3333, 0.5, 0.3586], ["N", 0.5, 0.8333, 0.3586], ["N", 0.5, 0.3333, 0.3586], ["N", 0.6667, 0.6667, 0.3586], ["N", 0.8333, 1.0, 0.3586], ["N", 0.6667, 0.1667, 0.3586], ["N", 0.8333, 0.5, 0.3586], ["N", 0.0, 0.8333, 0.3586], ["N", 1.0, 0.3333, 0.3586], ["H", 0.3333, 1.0, 0.3371], ["H", 0.1667, 0.1667, 0.3371], ["H", 0.3333, 0.5, 0.3371], ["H", 0.5, 0.8333, 0.3371], ["H", 0.6667, 0.6667, 0.3371], ["H", 0.6667, 0.1667, 0.3371], ["H", 0.8333, 0.5, 0.3371], ["H", 0.0, 0.8333, 0.3371], ["H", 1.0, 0.3333, 0.3371], ["Ga", 0.0028, 0.4984, 0.9994], ["Ga", 0.1758, 0.8321, 0.0026], ["Ga", 0.0028, 0.9964, 0.003], ["Ga", 0.1621, 0.3261, 0.9997], ["Ga", 0.3331, 0.6597, 0.9976], ["Ga", 0.3336, 0.163, 0.0012], ["Ga", 0.5043, 0.4968, 0.0003], ["Ga", 0.6705, 0.8325, 0.9995], ["Ga", 0.5028, 0.0017, 0.9981], ["Ga", 0.6657, 0.3292, 0.9972], ["Ga", 0.8392, 0.6669, 0.0007], ["Ga", 0.831, 0.1597, 0.0024], ["N", 0.1707, 0.6628, 0.0136], ["N", 0.3388, 0.0002, 0.0143], ["N", 0.1683, 0.1644, 0.0144], ["N", 0.3348, 0.4951, 0.0122], ["N", 0.5006, 0.8309, 0.0109], ["N", 0.5019, 0.3306, 0.0131], ["N", 0.6692, 0.6656, 0.0132], ["N", 0.8343, 0.9934, 0.0149], ["N", 0.6654, 0.1659, 0.0136], ["N", 0.8325, 0.496, 0.012], ["N", 0.0061, 0.8302, 0.0145], ["N", 0.999, 0.3307, 0.0143], ["Ga", 0.1673, 0.6653, 0.0547], ["Ga", 0.3348, 0.0005, 0.0551], ["Ga", 0.1674, 0.1673, 0.0552], ["Ga", 0.3334, 0.4995, 0.054], ["Ga", 0.4998, 0.8332, 0.0535], ["Ga", 0.501, 0.3332, 0.0544], ["Ga", 0.667, 0.6669, 0.0545], ["Ga", 0.8329, 0.999, 0.0554], ["Ga", 0.6659, 0.1669, 0.0544], ["Ga", 0.8329, 0.4985, 0.0539], ["Ga", 0.0006, 0.8326, 0.0554], ["Ga", 0.0002, 0.3334, 0.0548], ["N", 0.0, 0.5, 0.0682], ["N", 0.1667, 0.8333, 0.0682], ["N", 0.0, 0.0, 0.0682], ["N", 0.1667, 0.3333, 0.0682], ["N", 0.3333, 0.6667, 0.0682], ["N", 0.3333, 0.1667, 0.0682], ["N", 0.5, 0.5, 0.0682], ["N", 0.6667, 0.8333, 0.0682], ["N", 0.5, 0.0, 0.0682], ["N", 0.6667, 0.3333, 0.0682], ["N", 0.8333, 0.6667, 0.0682], ["N", 0.8333, 0.1667, 0.0682], ["Ga", 0.0, 0.5, 0.1094], ["Ga", 0.1667, 0.8333, 0.1094], ["Ga", 0.0, 0.0, 0.1094], ["Ga", 0.1667, 0.3333, 0.1094], ["Ga", 0.3333, 0.6667, 0.1094], ["Ga", 0.3333, 0.1667, 0.1094], ["Ga", 0.5, 0.5, 0.1094], ["Ga", 0.6667, 0.8333, 0.1094], ["Ga", 0.5, 0.0, 0.1094], ["Ga", 0.6667, 0.3333, 0.1094], ["Ga", 0.8333, 0.6667, 0.1094], ["Ga", 0.8333, 0.1667, 0.1094], ["N", 0.1667, 0.6667, 0.1229], ["N", 0.3333, 1.0, 0.1229], ["N", 0.1667, 0.1667, 0.1229], ["N", 0.3333, 0.5, 0.1229], ["N", 0.5, 0.8333, 0.1229], ["N", 0.5, 0.3333, 0.1229], ["N", 0.6667, 0.6667, 0.1229], ["N", 0.8333, 1.0, 0.1229], ["N", 0.6667, 0.1667, 0.1229], ["N", 0.8333, 0.5, 0.1229], ["N", 0.0, 0.8333, 0.1229], ["N", 1.0, 0.3333, 0.1229], ["Ga", 0.1667, 0.6667, 0.1641], ["Ga", 0.3333, 1.0, 0.1641], ["Ga", 0.1667, 0.1667, 0.1641], ["Ga", 0.3333, 0.5, 0.1641], ["Ga", 0.5, 0.8333, 0.1641], ["Ga", 0.5, 0.3333, 0.1641], ["Ga", 0.6667, 0.6667, 0.1641], ["Ga", 0.8333, 1.0, 0.1641], ["Ga", 0.6667, 0.1667, 0.1641], ["Ga", 0.8333, 0.5, 0.1641], ["Ga", 0.0, 0.8333, 0.1641], ["Ga", 1.0, 0.3333, 0.1641], ["N", 0.0, 0.5, 0.1776], ["N", 0.1667, 0.8333, 0.1776], ["N", 0.0, 0.0, 0.1776], ["N", 0.1667, 0.3333, 0.1776], ["N", 0.3333, 0.6667, 0.1776], ["N", 0.3333, 0.1667, 0.1776], ["N", 0.5, 0.5, 0.1776], ["N", 0.6667, 0.8333, 0.1776], ["N", 0.5, 0.0, 0.1776], ["N", 0.6667, 0.3333, 0.1776], ["N", 0.8333, 0.6667, 0.1776], ["N", 0.8333, 0.1667, 0.1776], ["Ga", 0.0, 0.5, 0.2188], ["Ga", 0.1667, 0.8333, 0.2188], ["Ga", 0.0, 0.0, 0.2188], ["Ga", 0.1667, 0.3333, 0.2188], ["Ga", 0.3333, 0.6667, 0.2188], ["Ga", 0.3333, 0.1667, 0.2188], ["Ga", 0.5, 0.5, 0.2188], ["Ga", 0.6667, 0.8333, 0.2188], ["Ga", 0.5, 0.0, 0.2188], ["Ga", 0.6667, 0.3333, 0.2188], ["Ga", 0.8333, 0.6667, 0.2188], ["Ga", 0.8333, 0.1667, 0.2188], ["N", 0.1667, 0.6667, 0.2323], ["N", 0.3333, 1.0, 0.2323], ["N", 0.1667, 0.1667, 0.2323], ["N", 0.3333, 0.5, 0.2323], ["N", 0.5, 0.8333, 0.2323], ["N", 0.5, 0.3333, 0.2323], ["N", 0.6667, 0.6667, 0.2323], ["N", 0.8333, 1.0, 0.2323], ["N", 0.6667, 0.1667, 0.2323], ["N", 0.8333, 0.5, 0.2323], ["N", 0.0, 0.8333, 0.2323], ["N", 1.0, 0.3333, 0.2323], ["H", 0.3333, 1.0, 0.2537], ["H", 0.1667, 0.1667, 0.2537], ["H", 0.3333, 0.5, 0.2537], ["H", 0.5, 0.8333, 0.2537], ["H", 0.6667, 0.6667, 0.2537], ["H", 0.6667, 0.1667, 0.2537], ["H", 0.8333, 0.5, 0.2537], ["H", 0.0, 0.8333, 0.2537], ["H", 1.0, 0.3333, 0.2537], ["Ga", 0.7587, 0.4357, 0.855], ["N", 0.6496, 0.5472, 0.7303], ["O", 0.3279, 0.1591, 0.9618], ["O", 0.3422, 0.0077, 0.6692], ["Ga", 0.6697, 0.508, 0.6476], ["Ga", 0.1077, 0.5086, 0.6862], ["O", 0.035, 0.7075, 0.9218], ["O", 0.2399, 0.6516, 0.8567], ["Ga", 0.3113, 0.578, 0.8823], ["O", 0.17, 0.0001, 0.9219], ["Be", 0.3769, 0.1949, 0.7935], ["O", 0.2666, 0.1833, 0.876], ["Ga", 0.4208, 0.151, 0.8743], ["O", 0.3369, 0.3439, 0.9249], ["O", 0.09, 0.5315, 0.8138], ["O", 0.7018, 0.8054, 0.853], ["Ga", 0.1838, 0.6715, 0.9352], ["O", 0.2316, 0.4563, 0.6732], ["O", 0.1972, 0.0092, 0.7267], ["O", 0.6868, 0.5632, 0.8524], ["Ga", 0.8305, 0.3386, 0.6472], ["Ga", 0.162, 0.1641, 0.9392], ["Be", 0.2111, 0.3189, 0.688], ["Ga", 0.9725, 0.4354, 0.8948], ["Ga", 0.8249, 0.9799, 0.7168], ["O", 0.501, 0.8215, 0.6716], ["Ga", 0.3398, 0.833, 0.8417], ["N", 0.6134, 0.6256, 0.7838], ["O", 0.0204, 0.496, 0.9609], ["O", 0.5925, 0.5937, 0.6741], ["O", 0.6408, 0.3081, 0.9572], ["O", 0.502, 0.0254, 0.9591], ["O", 0.5869, 0.26, 0.854], ["N", 0.3539, 0.8137, 0.8016], ["O", 0.83, 0.6728, 0.6298], ["Ga", 0.9442, 0.2521, 0.8346], ["O", 0.3994, 0.283, 0.7657], ["O", 0.8951, 0.764, 0.8129], ["Ga", 0.3447, 0.999, 0.9368], ["O", 0.3212, 0.1441, 0.6294], ["Ga", 0.7164, 0.7324, 0.7483], ["O", 0.1112, 0.1773, 0.6764], ["O", 0.3476, 0.6231, 0.6295], ["N", 0.652, 0.8623, 0.7388], ["N", 0.6508, 0.921, 0.7988], ["O", 0.4782, 0.226, 0.7124], ["Ga", 0.2673, 0.4612, 0.939], ["O", 0.7096, 0.6507, 0.9085], ["N", 0.7528, 0.4345, 0.8132], ["Ga", 0.8585, 0.863, 0.6521], ["Ga", 0.4814, 0.145, 0.6452], ["Ga", 0.4788, 0.3107, 0.9413], ["O", 0.3159, 0.6332, 0.9583], ["O", 0.3284, 0.5985, 0.7708], ["N", 0.8174, 0.1393, 0.9634], ["O", 0.407, 0.4991, 0.864], ["O", 0.1381, 0.3589, 0.8454], ["Ga", 0.8853, 0.6716, 0.899], ["O", 0.4674, 0.162, 0.9128], ["Ga", 0.677, 0.9938, 0.6518], ["Ga", 0.4159, 0.9943, 0.7856], ["N", 0.6494, 0.3232, 0.6352], ["Ga", 0.5258, 0.6753, 0.6463], ["N", 0.3052, 0.3559, 0.7174], ["N", 0.6881, 0.8386, 0.6321], ["O", 0.4233, 0.6238, 0.7153], ["Ga", 0.4915, 0.5039, 0.7055], ["O", 0.6545, 0.1196, 0.6929], ["Ga", 0.6783, 0.1594, 0.9403], ["Ga", 0.9705, 0.313, 0.9486], ["Be", 0.003, 0.5492, 0.7372], ["O", 0.3371, 0.8452, 0.9161], ["O", 0.5101, 0.1726, 0.8007], ["Be", 0.1169, 0.5046, 0.8433], ["O", 0.811, 0.9751, 0.6783], ["N", 0.8371, 0.1705, 0.6342], ["O", 0.5093, 0.9055, 0.8606], ["Ga", 0.9958, 0.6824, 0.652], ["Ga", 0.2728, 0.4969, 0.7367], ["N", 0.8592, 0.2763, 0.9155], ["Ga", 0.5037, 0.8708, 0.9004], ["Ga", 0.3329, 0.8371, 0.6743], ["N", 0.008, 0.8512, 0.6724], ["O", 0.1522, 0.337, 0.6258], ["O", 0.1559, 0.6809, 0.6721], ["O", 0.5217, 0.5125, 0.6269], ["Ga", 0.081, 0.0232, 0.8865], ["O", 0.0071, 0.0158, 0.629], ["O", 0.9327, 0.3491, 0.6806], ["O", 0.4873, 0.6954, 0.8989], ["Ga", 0.8459, 0.1238, 0.8935], ["Ga", 0.9135, 0.4397, 0.7962], ["Ga", 0.0111, 0.1813, 0.6466], ["O", 0.8142, 0.5271, 0.6737], ["O", 0.9823, 0.6715, 0.7214], ["Ga", 0.6853, 0.664, 0.9463], ["Be", 0.247, 0.473, 0.6412], ["Ga", 0.2812, 0.3214, 0.8499], ["O", 0.2593, 0.023, 0.7903], ["O", 0.6975, 0.8295, 0.9594], ["Ga", 0.8482, 0.0013, 0.9448], ["N", 0.1338, 0.3032, 0.9599], ["O", 0.6695, 0.008, 0.9143], ["Ga", 0.0408, 0.8599, 0.713], ["Ga", 0.1702, 0.9899, 0.6504], ["O", 0.0073, 0.9884, 0.9634], ["O", 0.9615, 0.8284, 0.8777], ["O", 0.3845, 0.8776, 0.713], ["O", 0.9523, 0.4125, 0.8558], ["Ga", 0.1983, 0.6504, 0.7867], ["O", 0.8454, 0.1379, 0.7365], ["Ga", 0.5464, 0.4543, 0.7634], ["O", 0.1209, 0.5104, 0.7248], ["N", 0.8269, 0.0987, 0.8552], ["O", 0.8402, 0.4972, 0.8896], ["Ga", 0.8861, 0.8515, 0.8438], ["O", 0.89, 0.8657, 0.7317], ["O", 0.5424, 0.0482, 0.7545], ["O", 0.1947, 0.8404, 0.9632], ["O", 0.9727, 0.5085, 0.631], ["O", 0.8803, 0.2589, 0.7992], ["N", 0.9771, 0.0785, 0.9122], ["O", 0.0253, 0.5759, 0.7688], ["Ga", 0.5097, 0.8119, 0.7124], ["Ga", 0.4967, 0.0744, 0.7164], ["O", 0.0524, 0.0253, 0.8438], ["Ga", 0.6973, 0.0257, 0.7651], ["O", 0.306, 0.9818, 0.8518], ["Ga", 0.2073, 0.0383, 0.8265], ["Ga", 0.5061, 0.7393, 0.7881], ["Ga", 0.8152, 0.2536, 0.7116], ["Ga", 0.7986, 0.535, 0.7122], ["Ga", 0.3141, 0.1945, 0.7292], ["Ga", 0.039, 0.8425, 0.9467], ["Ga", 0.7319, 0.6006, 0.8127], ["Be", 0.6124, 0.2742, 0.8206], ["O", 0.8379, 0.4084, 0.7305], ["O", 0.5413, 0.4999, 0.961], ["O", 0.8573, 0.6987, 0.9616], ["N", 0.1684, 0.5172, 0.9102], ["O", 0.5286, 0.0134, 0.6307], ["O", 0.3199, 0.2366, 0.821], ["Ga", 0.5989, 0.6398, 0.8747], ["O", 0.1453, 0.8301, 0.6284], ["Ga", 0.6743, 0.9518, 0.8384]]}, "structure_after_r2scan": {"lattice_angstrom": [[9.567, 5.524, 0.0], [-9.567, 5.524, 0.0], [0.0, 0.0, 47.486]], "sites_fractional": [["Ga", 0.9945, 0.501, 0.5923], ["Ga", 0.1637, 0.8326, 0.5906], ["Ga", 0.9974, 0.0014, 0.5896], ["Ga", 0.163, 0.3336, 0.5879], ["Ga", 0.3333, 0.6619, 0.5911], ["Ga", 0.3277, 0.1648, 0.5902], ["Ga", 0.4993, 0.4996, 0.5887], ["Ga", 0.6706, 0.8338, 0.5919], ["Ga", 0.5012, 0.9991, 0.591], ["Ga", 0.6599, 0.3311, 0.593], ["Ga", 0.8303, 0.668, 0.5903], ["Ga", 0.8303, 0.1673, 0.5928], ["N", 0.1657, 0.6645, 0.5787], ["N", 0.3331, 0.9983, 0.5777], ["N", 0.164, 0.1661, 0.5765], ["N", 0.332, 0.4981, 0.5759], ["N", 0.4996, 0.8312, 0.5785], ["N", 0.4962, 0.3297, 0.5773], ["N", 0.6665, 0.6686, 0.5762], ["N", 0.8318, 0.003, 0.5773], ["N", 0.6656, 0.1684, 0.5779], ["N", 0.8269, 0.4982, 0.578], ["N", 0.9974, 0.8343, 0.5769], ["N", 0.994, 0.3348, 0.5774], ["Ga", 0.1664, 0.6658, 0.5369], ["Ga", 0.3337, 0.9997, 0.5365], ["Ga", 0.1666, 0.1664, 0.5357], ["Ga", 0.3335, 0.5001, 0.5355], ["Ga", 0.5003, 0.8331, 0.5368], ["Ga", 0.5002, 0.3327, 0.5363], ["Ga", 0.6673, 0.6677, 0.5358], ["Ga", 0.8328, 0.0007, 0.5364], ["Ga", 0.6672, 0.1676, 0.5368], ["Ga", 0.8321, 0.4993, 0.5368], ["Ga", 0.9993, 0.8333, 0.536], ["Ga", 0.9979, 0.3334, 0.5364], ["N", 0.0, 0.5, 0.5227], ["N", 0.1667, 0.8333, 0.5227], ["N", 0.0, 0.0, 0.5227], ["N", 0.1667, 0.3333, 0.5227], ["N", 0.3333, 0.6667, 0.5227], ["N", 0.3333, 0.1667, 0.5227], ["N", 0.5, 0.5, 0.5227], ["N", 0.6667, 0.8333, 0.5227], ["N", 0.5, 0.0, 0.5227], ["N", 0.6667, 0.3333, 0.5227], ["N", 0.8333, 0.6667, 0.5227], ["N", 0.8333, 0.1667, 0.5227], ["Ga", 0.0, 0.5, 0.4815], ["Ga", 0.1667, 0.8333, 0.4815], ["Ga", 0.0, 0.0, 0.4815], ["Ga", 0.1667, 0.3333, 0.4815], ["Ga", 0.3333, 0.6667, 0.4815], ["Ga", 0.3333, 0.1667, 0.4815], ["Ga", 0.5, 0.5, 0.4815], ["Ga", 0.6667, 0.8333, 0.4815], ["Ga", 0.5, 0.0, 0.4815], ["Ga", 0.6667, 0.3333, 0.4815], ["Ga", 0.8333, 0.6667, 0.4815], ["Ga", 0.8333, 0.1667, 0.4815], ["N", 0.1667, 0.6667, 0.468], ["N", 0.3333, 1.0, 0.468], ["N", 0.1667, 0.1667, 0.468], ["N", 0.3333, 0.5, 0.468], ["N", 0.5, 0.8333, 0.468], ["N", 0.5, 0.3333, 0.468], ["N", 0.6667, 0.6667, 0.468], ["N", 0.8333, 1.0, 0.468], ["N", 0.6667, 0.1667, 0.468], ["N", 0.8333, 0.5, 0.468], ["N", 0.0, 0.8333, 0.468], ["N", 1.0, 0.3333, 0.468], ["Ga", 0.1667, 0.6667, 0.4268], ["Ga", 0.3333, 1.0, 0.4268], ["Ga", 0.1667, 0.1667, 0.4268], ["Ga", 0.3333, 0.5, 0.4268], ["Ga", 0.5, 0.8333, 0.4268], ["Ga", 0.5, 0.3333, 0.4268], ["Ga", 0.6667, 0.6667, 0.4268], ["Ga", 0.8333, 1.0, 0.4268], ["Ga", 0.6667, 0.1667, 0.4268], ["Ga", 0.8333, 0.5, 0.4268], ["Ga", 0.0, 0.8333, 0.4268], ["Ga", 1.0, 0.3333, 0.4268], ["N", 0.0, 0.5, 0.4133], ["N", 0.1667, 0.8333, 0.4133], ["N", 0.0, 0.0, 0.4133], ["N", 0.1667, 0.3333, 0.4133], ["N", 0.3333, 0.6667, 0.4133], ["N", 0.3333, 0.1667, 0.4133], ["N", 0.5, 0.5, 0.4133], ["N", 0.6667, 0.8333, 0.4133], ["N", 0.5, 0.0, 0.4133], ["N", 0.6667, 0.3333, 0.4133], ["N", 0.8333, 0.6667, 0.4133], ["N", 0.8333, 0.1667, 0.4133], ["Ga", 0.0, 0.5, 0.3721], ["Ga", 0.1667, 0.8333, 0.3721], ["Ga", 0.0, 0.0, 0.3721], ["Ga", 0.1667, 0.3333, 0.3721], ["Ga", 0.3333, 0.6667, 0.3721], ["Ga", 0.3333, 0.1667, 0.3721], ["Ga", 0.5, 0.5, 0.3721], ["Ga", 0.6667, 0.8333, 0.3721], ["Ga", 0.5, 0.0, 0.3721], ["Ga", 0.6667, 0.3333, 0.3721], ["Ga", 0.8333, 0.6667, 0.3721], ["Ga", 0.8333, 0.1667, 0.3721], ["N", 0.1667, 0.6667, 0.3586], ["N", 0.3333, 1.0, 0.3586], ["N", 0.1667, 0.1667, 0.3586], ["N", 0.3333, 0.5, 0.3586], ["N", 0.5, 0.8333, 0.3586], ["N", 0.5, 0.3333, 0.3586], ["N", 0.6667, 0.6667, 0.3586], ["N", 0.8333, 1.0, 0.3586], ["N", 0.6667, 0.1667, 0.3586], ["N", 0.8333, 0.5, 0.3586], ["N", 0.0, 0.8333, 0.3586], ["N", 1.0, 0.3333, 0.3586], ["H", 0.3333, 1.0, 0.3371], ["H", 0.1667, 0.1667, 0.3371], ["H", 0.3333, 0.5, 0.3371], ["H", 0.5, 0.8333, 0.3371], ["H", 0.6667, 0.6667, 0.3371], ["H", 0.6667, 0.1667, 0.3371], ["H", 0.8333, 0.5, 0.3371], ["H", 0.0, 0.8333, 0.3371], ["H", 1.0, 0.3333, 0.3371], ["Ga", 0.0032, 0.502, 0.9998], ["Ga", 0.1758, 0.835, 0.0024], ["Ga", 0.0031, 0.9998, 0.0028], ["Ga", 0.1625, 0.33, 0.9996], ["Ga", 0.3338, 0.6638, 0.9977], ["Ga", 0.3342, 0.1669, 0.0012], ["Ga", 0.5054, 0.501, 0.0005], ["Ga", 0.6712, 0.8368, 0.9995], ["Ga", 0.5031, 0.0057, 0.9979], ["Ga", 0.6659, 0.3329, 0.9973], ["Ga", 0.8398, 0.6704, 0.0004], ["Ga", 0.8313, 0.1637, 0.0023], ["N", 0.1715, 0.6665, 0.0137], ["N", 0.3388, 0.0033, 0.0142], ["N", 0.1688, 0.1679, 0.0143], ["N", 0.3356, 0.4987, 0.0123], ["N", 0.5014, 0.8349, 0.0111], ["N", 0.5025, 0.334, 0.0133], ["N", 0.6706, 0.6698, 0.0133], ["N", 0.8351, 0.9974, 0.0149], ["N", 0.6656, 0.1694, 0.0137], ["N", 0.8328, 0.4997, 0.0122], ["N", 0.0066, 0.8337, 0.0144], ["N", 0.9997, 0.334, 0.0145], ["Ga", 0.1674, 0.6659, 0.0546], ["Ga", 0.3349, 0.0008, 0.0549], ["Ga", 0.1673, 0.1676, 0.0551], ["Ga", 0.3334, 0.4999, 0.0539], ["Ga", 0.4998, 0.8338, 0.0534], ["Ga", 0.5011, 0.3335, 0.0544], ["Ga", 0.6673, 0.6674, 0.0545], ["Ga", 0.8331, 0.9994, 0.0554], ["Ga", 0.6657, 0.1673, 0.0544], ["Ga", 0.8327, 0.499, 0.0539], ["Ga", 0.0007, 0.833, 0.0552], ["Ga", 0.0002, 0.3337, 0.0549], ["N", 0.0, 0.5, 0.0682], ["N", 0.1667, 0.8333, 0.0682], ["N", 0.0, 0.0, 0.0682], ["N", 0.1667, 0.3333, 0.0682], ["N", 0.3333, 0.6667, 0.0682], ["N", 0.3333, 0.1667, 0.0682], ["N", 0.5, 0.5, 0.0682], ["N", 0.6667, 0.8333, 0.0682], ["N", 0.5, 0.0, 0.0682], ["N", 0.6667, 0.3333, 0.0682], ["N", 0.8333, 0.6667, 0.0682], ["N", 0.8333, 0.1667, 0.0682], ["Ga", 0.0, 0.5, 0.1094], ["Ga", 0.1667, 0.8333, 0.1094], ["Ga", 0.0, 0.0, 0.1094], ["Ga", 0.1667, 0.3333, 0.1094], ["Ga", 0.3333, 0.6667, 0.1094], ["Ga", 0.3333, 0.1667, 0.1094], ["Ga", 0.5, 0.5, 0.1094], ["Ga", 0.6667, 0.8333, 0.1094], ["Ga", 0.5, 0.0, 0.1094], ["Ga", 0.6667, 0.3333, 0.1094], ["Ga", 0.8333, 0.6667, 0.1094], ["Ga", 0.8333, 0.1667, 0.1094], ["N", 0.1667, 0.6667, 0.1229], ["N", 0.3333, 1.0, 0.1229], ["N", 0.1667, 0.1667, 0.1229], ["N", 0.3333, 0.5, 0.1229], ["N", 0.5, 0.8333, 0.1229], ["N", 0.5, 0.3333, 0.1229], ["N", 0.6667, 0.6667, 0.1229], ["N", 0.8333, 1.0, 0.1229], ["N", 0.6667, 0.1667, 0.1229], ["N", 0.8333, 0.5, 0.1229], ["N", 0.0, 0.8333, 0.1229], ["N", 1.0, 0.3333, 0.1229], ["Ga", 0.1667, 0.6667, 0.1641], ["Ga", 0.3333, 1.0, 0.1641], ["Ga", 0.1667, 0.1667, 0.1641], ["Ga", 0.3333, 0.5, 0.1641], ["Ga", 0.5, 0.8333, 0.1641], ["Ga", 0.5, 0.3333, 0.1641], ["Ga", 0.6667, 0.6667, 0.1641], ["Ga", 0.8333, 1.0, 0.1641], ["Ga", 0.6667, 0.1667, 0.1641], ["Ga", 0.8333, 0.5, 0.1641], ["Ga", 0.0, 0.8333, 0.1641], ["Ga", 1.0, 0.3333, 0.1641], ["N", 0.0, 0.5, 0.1776], ["N", 0.1667, 0.8333, 0.1776], ["N", 0.0, 0.0, 0.1776], ["N", 0.1667, 0.3333, 0.1776], ["N", 0.3333, 0.6667, 0.1776], ["N", 0.3333, 0.1667, 0.1776], ["N", 0.5, 0.5, 0.1776], ["N", 0.6667, 0.8333, 0.1776], ["N", 0.5, 0.0, 0.1776], ["N", 0.6667, 0.3333, 0.1776], ["N", 0.8333, 0.6667, 0.1776], ["N", 0.8333, 0.1667, 0.1776], ["Ga", 0.0, 0.5, 0.2188], ["Ga", 0.1667, 0.8333, 0.2188], ["Ga", 0.0, 0.0, 0.2188], ["Ga", 0.1667, 0.3333, 0.2188], ["Ga", 0.3333, 0.6667, 0.2188], ["Ga", 0.3333, 0.1667, 0.2188], ["Ga", 0.5, 0.5, 0.2188], ["Ga", 0.6667, 0.8333, 0.2188], ["Ga", 0.5, 0.0, 0.2188], ["Ga", 0.6667, 0.3333, 0.2188], ["Ga", 0.8333, 0.6667, 0.2188], ["Ga", 0.8333, 0.1667, 0.2188], ["N", 0.1667, 0.6667, 0.2323], ["N", 0.3333, 1.0, 0.2323], ["N", 0.1667, 0.1667, 0.2323], ["N", 0.3333, 0.5, 0.2323], ["N", 0.5, 0.8333, 0.2323], ["N", 0.5, 0.3333, 0.2323], ["N", 0.6667, 0.6667, 0.2323], ["N", 0.8333, 1.0, 0.2323], ["N", 0.6667, 0.1667, 0.2323], ["N", 0.8333, 0.5, 0.2323], ["N", 0.0, 0.8333, 0.2323], ["N", 1.0, 0.3333, 0.2323], ["H", 0.3333, 1.0, 0.2537], ["H", 0.1667, 0.1667, 0.2537], ["H", 0.3333, 0.5, 0.2537], ["H", 0.5, 0.8333, 0.2537], ["H", 0.6667, 0.6667, 0.2537], ["H", 0.6667, 0.1667, 0.2537], ["H", 0.8333, 0.5, 0.2537], ["H", 0.0, 0.8333, 0.2537], ["H", 1.0, 0.3333, 0.2537], ["Ga", 0.7494, 0.4514, 0.8555], ["N", 0.6394, 0.559, 0.7315], ["O", 0.3296, 0.1679, 0.9619], ["O", 0.3355, 0.01, 0.6692], ["Ga", 0.6639, 0.5103, 0.6483], ["Ga", 0.0935, 0.5124, 0.6868], ["O", 0.0351, 0.7167, 0.9212], ["O", 0.242, 0.6662, 0.8574], ["Ga", 0.3105, 0.5901, 0.8828], ["O", 0.1701, 0.0097, 0.9219], ["Be", 0.3742, 0.2068, 0.7942], ["O", 0.2642, 0.1967, 0.8767], ["Ga", 0.4171, 0.1634, 0.8745], ["O", 0.3388, 0.3554, 0.9254], ["O", 0.0832, 0.5584, 0.8156], ["O", 0.6987, 0.8225, 0.8537], ["Ga", 0.1886, 0.6858, 0.9348], ["O", 0.2182, 0.4611, 0.6738], ["O", 0.1883, 0.0189, 0.7274], ["O", 0.683, 0.5802, 0.853], ["Ga", 0.8228, 0.3363, 0.6472], ["Ga", 0.1622, 0.1736, 0.9389], ["Be", 0.1967, 0.3261, 0.6898], ["Ga", 0.9701, 0.4488, 0.8956], ["Ga", 0.8178, 0.9911, 0.717], ["O", 0.4935, 0.8273, 0.6716], ["Ga", 0.3371, 0.8465, 0.8423], ["N", 0.6034, 0.6397, 0.785], ["O", 0.0185, 0.5017, 0.9615], ["O", 0.5792, 0.5928, 0.6746], ["O", 0.6414, 0.3155, 0.9576], ["O", 0.5017, 0.0338, 0.9593], ["O", 0.5818, 0.2742, 0.8544], ["N", 0.3509, 0.8262, 0.8023], ["O", 0.8252, 0.6723, 0.6298], ["Ga", 0.9466, 0.2703, 0.8349], ["O", 0.3928, 0.2953, 0.7667], ["O", 0.8886, 0.7793, 0.8132], ["Ga", 0.3459, 0.0119, 0.9369], ["O", 0.3172, 0.1448, 0.6293], ["Ga", 0.7069, 0.7445, 0.7493], ["O", 0.0939, 0.1843, 0.6787], ["O", 0.3423, 0.6241, 0.6297], ["N", 0.6453, 0.8744, 0.7387], ["N", 0.6453, 0.9366, 0.7988], ["O", 0.4633, 0.2333, 0.7124], ["Ga", 0.2659, 0.4705, 0.939], ["O", 0.7102, 0.6661, 0.9087], ["N", 0.7458, 0.4496, 0.8138], ["Ga", 0.854, 0.871, 0.653], ["Ga", 0.4776, 0.1476, 0.6458], ["Ga", 0.4801, 0.321, 0.9414], ["O", 0.317, 0.6418, 0.9586], ["O", 0.319, 0.6105, 0.7714], ["N", 0.8176, 0.1467, 0.9634], ["O", 0.4064, 0.5112, 0.865], ["O", 0.1423, 0.377, 0.8436], ["Ga", 0.8846, 0.6838, 0.8987], ["O", 0.4675, 0.1743, 0.913], ["Ga", 0.6691, 0.9926, 0.6511], ["Ga", 0.4132, 0.0068, 0.7863], ["N", 0.6448, 0.3254, 0.6355], ["Ga", 0.5198, 0.6764, 0.6467], ["N", 0.2925, 0.3655, 0.7187], ["N", 0.6825, 0.8389, 0.6322], ["O", 0.4137, 0.6334, 0.7156], ["Ga", 0.4803, 0.5114, 0.7068], ["O", 0.6415, 0.1312, 0.6935], ["Ga", 0.6799, 0.1696, 0.9404], ["Ga", 0.9706, 0.3215, 0.9488], ["Be", 0.9941, 0.5595, 0.7377], ["O", 0.338, 0.8588, 0.9161], ["O", 0.5082, 0.1859, 0.8009], ["Be", 0.1164, 0.5225, 0.8439], ["O", 0.7987, 0.9766, 0.6786], ["N", 0.8314, 0.1711, 0.634], ["O", 0.5088, 0.9234, 0.8606], ["Ga", 0.9852, 0.6856, 0.6531], ["Ga", 0.263, 0.5091, 0.7375], ["N", 0.8597, 0.2879, 0.9159], ["Ga", 0.5039, 0.8861, 0.8998], ["Ga", 0.3235, 0.839, 0.675], ["N", 0.002, 0.8573, 0.6728], ["O", 0.15, 0.3388, 0.6263], ["O", 0.1456, 0.6853, 0.6725], ["O", 0.5199, 0.516, 0.6267], ["Ga", 0.0799, 0.0348, 0.8865], ["O", 0.0032, 0.021, 0.6294], ["O", 0.9186, 0.3538, 0.6813], ["O", 0.4864, 0.7109, 0.8992], ["Ga", 0.8458, 0.136, 0.8934], ["Ga", 0.9086, 0.4577, 0.7973], ["Ga", 0.0057, 0.1857, 0.647], ["O", 0.8068, 0.5391, 0.6748], ["O", 0.9733, 0.6812, 0.722], ["Ga", 0.6862, 0.6725, 0.9465], ["Be", 0.2388, 0.4762, 0.6419], ["Ga", 0.2803, 0.3352, 0.8503], ["O", 0.2564, 0.0351, 0.7908], ["O", 0.6989, 0.8377, 0.9596], ["Ga", 0.8494, 0.0102, 0.9447], ["N", 0.134, 0.3107, 0.9599], ["O", 0.6697, 0.0207, 0.9142], ["Ga", 0.0319, 0.8691, 0.7138], ["Ga", 0.1652, 0.9898, 0.6504], ["O", 0.0071, 0.9953, 0.9634], ["O", 0.9597, 0.8409, 0.8777], ["O", 0.3754, 0.8839, 0.7133], ["O", 0.9587, 0.4277, 0.8571], ["Ga", 0.1917, 0.6656, 0.7872], ["O", 0.8361, 0.1488, 0.7365], ["Ga", 0.5376, 0.468, 0.7649], ["O", 0.1088, 0.5181, 0.7252], ["N", 0.8286, 0.1147, 0.855], ["O", 0.8347, 0.5074, 0.8898], ["Ga", 0.8825, 0.8684, 0.8441], ["O", 0.8813, 0.8759, 0.7319], ["O", 0.533, 0.0584, 0.7544], ["O", 0.1935, 0.846, 0.9629], ["O", 0.966, 0.5064, 0.6313], ["O", 0.8825, 0.2801, 0.7999], ["N", 0.9764, 0.0885, 0.9122], ["O", 0.0194, 0.5897, 0.7692], ["Ga", 0.5027, 0.8212, 0.7126], ["Ga", 0.4825, 0.0821, 0.7167], ["O", 0.0505, 0.04, 0.8442], ["Ga", 0.6875, 0.0347, 0.7646], ["O", 0.3018, 0.994, 0.8525], ["Ga", 0.2042, 0.0507, 0.8269], ["Ga", 0.4963, 0.7537, 0.7893], ["Ga", 0.8007, 0.2636, 0.7126], ["Ga", 0.7882, 0.5465, 0.7134], ["Ga", 0.3034, 0.205, 0.7305], ["Ga", 0.0399, 0.8509, 0.9463], ["Ga", 0.7251, 0.6165, 0.8132], ["Be", 0.6078, 0.2882, 0.821], ["O", 0.8276, 0.4195, 0.7315], ["O", 0.5446, 0.5075, 0.9614], ["O", 0.8582, 0.7062, 0.9616], ["N", 0.168, 0.5279, 0.9108], ["O", 0.5243, 0.0168, 0.6304], ["O", 0.3205, 0.2489, 0.8219], ["Ga", 0.5973, 0.6568, 0.8755], ["O", 0.1366, 0.8307, 0.6285], ["Ga", 0.6736, 0.9698, 0.8381]]}, "definitions": "The barrier for holes is the channel's valence edge less the insulator's, and that for electrons is the insulator's conduction edge less the channel's. By our own rule, the glass's valence edge passes over one filled level for every 20 anions, which in oxides usually puts it 0.2 to 0.7 eV under the highest, and with nitrogen can put it further. Its conduction edge passes over up to as many empty levels that are spread over fewer than ten atoms.", "run_times": ["r²SCAN and HSE06 on the channel's crystal (4 atoms): 11 s on 16 vCPUs (Intel Xeon).", "melt, quench and vibrations of the glass with PET-MAD, 6 runs (132 atoms): 1,112 to 2,345 s each on 4 vCPUs (AMD EPYC, Intel Xeon).", "r²SCAN relaxation of the glass in the DFT code, 6 runs (132 atoms): 238 to 666 s each on 16 vCPUs (AMD EPYC).", "levels of the glass in the DFT code, once with HSE06 and twice with dielectric-dependent PBE0, 6 runs (132 atoms): 430 to 1,389 s each on 16 vCPUs (AMD EPYC, Intel Xeon).", "melt and quench of the insulator on the channel with PET-MAD, 10 runs (313 atoms): 888 to 1,749 s each on 16 vCPUs (AMD EPYC, Intel Xeon).", "r²SCAN relaxation of the stack in the DFT code, 10 runs (403 atoms): 403 to 1,010 s each on 16 vCPUs (AMD EPYC, Intel Xeon)."]}